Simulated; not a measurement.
{"formula": "TiCuIn", "space_group": "P6_3/mmc", "property": "altermagnetism and spin splitting", "method": {"name": "r²SCAN", "program": "dft", "known_error": "Its classing of a given order agreed with a second analysis for all 137 antiferromagnets in our tests, so it is as sure as the calculated order and structure."}, "notes": ["The remaining notes are on the crystal's structure and ground state.", "r²SCAN can give a metal moments that are too large, or that the real one lacks, and can choose the wrong order."], "caution": "The crystal's structure or ground state is in some doubt; see the notes after the results.", "values": {"is_altermagnet": false, "largest_spin_moment_within_a_sphere_μB": 0.73, "best_other_order_less_best_altermagnet_meV_per_magnetic_atom": -29}, "structure": {"cell": {"a": 4.439, "c": 5.863}, "sites": [["Ti", "2a", 0, 0, 0], ["Cu", "2c", "1/3", "2/3", 0.25], ["In", "2d", "1/3", "2/3", 0.75]], "relaxed_in": "r²SCAN", "starting_structure": "a calculated one from the Alexandria database"}, "ground_state": {"method": "r²SCAN", "program": "dft", "energy_above_hull_meV_per_atom": 58, "magnetic_order": "antiferromagnetic"}, "notes_on_the_results": {"notes": ["In the calculated order, spins are parallel out to 2.93 Å, and opposed in 2/3 of the Ti–Ti pairs at 4.44 Å and in 2/3 at 5.32 Å. The real crystal's pattern can be another.", "It isn't an altermagnet, since a translation takes one spin's atoms to the other's, which makes the two spins' bands the same at every k-point. Of the orders that were searched, the best altermagnet lies 29 meV per Ti higher. That compares the best order of each sort on the structure and k-points of the search's rougher runs, and so leaves out what each gains by relaxing.", "The remaining notes are on the crystal's structure and ground state.", "Another structure of this formula, one from OQMD in space group Cmcm, lies 15 meV per atom below the crystal."]}}